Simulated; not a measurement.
{"formula": "FeZr2S4", "space_group": "Cm", "property": "lattice thermal conductivity", "of": {"temperature_K": 300}, "method": {"name": "the phonons' Boltzmann equation with three-phonon, four-phonon and isotope scattering but none by spins, and wave-like tunnelling between branches, on forces from r²SCAN", "program": "The DFT code, phono3py 4.13 and FourPhonon 1.3, with our own scripts for the force constants", "known_error": "In our test of r²SCAN near 300 K on 44 crystals that are bonded in three dimensions, it lay typically 13% above single crystals' measured values and 50% above polycrystals', and one in ten was off by a factor of 2. None of those was a metal or a magnet, or held hydrogen."}, "notes": ["The conductivity is a mean over directions, for the perfect lattice as it is at 0 K, whether or not that survives to this temperature.", "The force constants were fitted to the forces in 100 randomly displaced supercells, with Born charges found by perturbation theory with PBEsol+U, on the crystal as relaxed in that, with a U of 3.5 eV on Fe.", "The strongest bonds set the cubic forces' share, which says little of a loosely held atom.", "The carriers' medians are weighted by the heat that each mode carries, and that of the free path needn't be the product of the other two. These medians follow whichever modes still carry the heat, so more scattering can raise them.", "Branches are counted from the lowest at each wavevector.", "The phonons' mesh has 1,530 wavevectors, and a listed mode's share of the heat is that of all its equivalent wavevectors together. The modes nearest Γ also stand for the longer waves that the mesh misses, so their shares, and those of the lowest frequencies, depend on the mesh.", "Tunnelling between branches is in the conductivity, and is left out of the shares of the heat and of the medians.", "The grains' walls are taken to scatter every phonon. The values by axis within one grain include tunnelling.", "The crystal is taken as perfectly ordered, and any mixing of its elements on one kind of site, as in a solid solution, would usually lower the conductivity, and greatly if their masses differ widely.", "An element's sites are numbered in the order in which the structure lists them.", "The heat capacity and the diffusivity too are the vibrations' alone.", "Wavevectors q are in the reciprocal axes of the conventional cell.", "The remaining notes are on the crystal's structure and ground state.", "r²SCAN's large moments can open a gap in a chalcogenide or pnictide of Fe, Co or Ni that is really a metal, as FeSe is, though a real gap may also be over twice as wide.", "r²SCAN can choose the wrong magnetic order, or give one to a crystal that really has none.", "r²SCAN puts the magnetic metals Cr, Fe and Co too low in energy beside many of their compounds, so this crystal's energy above the hull may be too high."], "caution": "The crystal's structure or ground state is in some doubt; see the notes after the results.", "values": {"conductivity_W_per_m_K": 11, "conductivity_by_axis_W_per_m_K": {"a": 8.9, "b": 14, "c": 11}, "principal_conductivities_W_per_m_K": [8.0, 11, 14], "isotopically_pure_conductivity_W_per_m_K": 11, "conductivity_in_100_nm_grains_W_per_m_K": 5.6, "conductivity_by_axis_within_one_100_nm_grain_W_per_m_K": {"a": 3.7, "b": 8.0, "c": 5.7}, "frequency_below_which_heat_is_carried_in_100_nm_grains_cm-1": {"50%": 70, "90%": 120}, "percent_of_heat_by_the_lowest_three_branches_in_100_nm_grains": 86, "lattice_thermal_diffusivity_mm2_per_s": 6.1, "isochoric_heat_capacity_MJ_per_m3_K": 1.86, "heat_carriers": {"median_free_path_nm": 110, "median_speed_km_per_s": 3.0, "median_lifetime_ps": 30, "percent_of_heat_capacity_that_carries_half_the_heat": 1.0}, "frequency_below_which_heat_is_carried_cm-1": {"50%": 54, "90%": 102}, "percent_of_heat_by_frequency_cm-1": {"0 to 20": 9, "20 to 40": 24, "40 to 60": 24, "60 to 80": 22, "80 to 100": 10, "100 to 120": 5, "120 to 140": 2, "over 140": 3}, "percent_of_heat_by_branch": {"1": 36, "2": 27, "3": 29, "4": 2, "5": 2, "6": 1, "7 to 21": 2}, "modes_that_carry_the_most_heat": [{"branch": 3, "at": "q = (0, 1/17, 0)", "equivalent_wavevectors": 2, "frequency_cm-1": 32, "speed_km_per_s": 5.9, "lifetime_ps": 91, "percent_of_heat": 1.9}, {"branch": 1, "at": "q = (0, 0, 1/9)", "equivalent_wavevectors": 2, "frequency_cm-1": 17, "speed_km_per_s": 3.3, "lifetime_ps": 230, "percent_of_heat": 1.7}, {"branch": 3, "at": "q = (1/5, 1/17, 0)", "equivalent_wavevectors": 4, "frequency_cm-1": 37, "speed_km_per_s": 5.0, "lifetime_ps": 64, "percent_of_heat": 1.7}, {"branch": 3, "at": "q = (1/5, 0, −1/9)", "equivalent_wavevectors": 2, "frequency_cm-1": 34, "speed_km_per_s": 5.5, "lifetime_ps": 74, "percent_of_heat": 1.5}, {"branch": 3, "at": "q = (1/5, 0, 0)", "equivalent_wavevectors": 2, "frequency_cm-1": 28, "speed_km_per_s": 4.9, "lifetime_ps": 100, "percent_of_heat": 1.5}, {"branch": 3, "at": "q = (0, 1/17, 1/9)", "equivalent_wavevectors": 4, "frequency_cm-1": 45, "speed_km_per_s": 5.4, "lifetime_ps": 46, "percent_of_heat": 1.5}, {"branch": 1, "at": "q = (1/5, 0, 0)", "equivalent_wavevectors": 2, "frequency_cm-1": 12, "speed_km_per_s": 2.2, "lifetime_ps": 480, "percent_of_heat": 1.4}, {"branch": 1, "at": "q = (0, 1/17, 1/9)", "equivalent_wavevectors": 4, "frequency_cm-1": 22, "speed_km_per_s": 3.3, "lifetime_ps": 110, "percent_of_heat": 1.4}], "heat_capacity_weighted_anharmonic_linewidth_percent_of_frequency": 0.97, "cubic_forces_at_classical_thermal_displacements_percent_of_harmonic": 18, "four_phonon_percent_of_heat_carrying_phonons_scattering": 4, "tunnelling_percent_of_conductivity": 1}, "structure": {"cell": {"a": 13.494, "b": 3.693, "c": 6.325, "beta": 117.74}, "sites": [["Fe", "2a", 0, 0, 0], ["Zr", "2a", 0.1819, 0, 0.859], ["Zr", "2a", 0.6765, 0, 0.3302], ["S", "2a", 0.0573, 0, 0.3978], ["S", "2a", 0.3055, 0, 0.3041], ["S", "2a", 0.5501, 0, 0.8729], ["S", "2a", 0.8042, 0, 0.804]], "relaxed_in": "r²SCAN", "starting_structure": "a calculated one from the Materials Project"}, "ground_state": {"method": "r²SCAN", "program": "dft", "energy_above_hull_meV_per_atom": 25, "magnetic_order": "antiferromagnetic"}, "notes_on_the_results": {"notes": ["The direction of the lowest principal value lies 4° from the normal to b and c.", "The forces are those of the antiferromagnetic state that was calculated, at 0 K. Its spins then have less symmetry than the crystal, so the fit averages the force constants over their domains, and misses the harmonic forces by 0.9%. Heat that the spins carry is left out, and so is their scattering of phonons. That scattering would lower the lattice's part, above all where the spins are disordered. In our test at 300 K, MnF₂, MnO and MnTe, and NiO and Fe₂O₃ with a U, came out at 0.7 to 1.4 times their measured conductivities, but Cr₂O₃ at 3.4 times.", "The conductivity would be 4% higher without four-phonon scattering, and 2% lower in the relaxation-time approximation.", "Our own correction for the longest sound waves, which phono3py's mesh samples poorly, gives 11% of the conductivity.", "By the fitted force constants, the lowest optical mode at Γ is 114 cm⁻¹, moving the atoms mostly along b, with 68% of its kinetic energy on Zr (45% on Zr2 and 22% on Zr1), 21% on S and 11% on Fe; and the lowest mode of the waves that double the cell, at the zone-boundary point q = (1, 0, 0), is 40 cm⁻¹, moving the atoms mostly along c, with 55% of its kinetic energy on Zr (29% on Zr1 and 27% on Zr2), 32% on S and 13% on Fe. Under 40 cm⁻¹ the fit can be off by tens of cm⁻¹, and can hide a weak instability. A mode can be low because its atoms are heavy, so these shares needn't show which atom is held most loosely.", "A separate calculation of its harmonic spectrum, by frozen waves, found no imaginary mode at its own wavevectors.", "The remaining notes are on the crystal's structure and ground state.", "Learned potentials relaxed some other structures of this formula and put them higher, and DFT didn't calculate them, so one may still be lower.", "A non-collinear magnetic order, of which none was calculated, is likely to be lower."]}, "run_times": {"this_property": ["Drawing of randomly displaced supercells: 2 s on 4 vCPUs (Intel Xeon).", "r²SCAN single point, 104 runs (spin-polarised): from 37 s (42 atoms, 24 k-points) to 2.7 min (70 atoms, 36 k-points) on 16 vCPUs (AMD EPYC), summing to 2.2 h.", "PBEsol+U single point, 10 runs (14 atoms, spin-polarised): from 10 s (3×3×3 k-mesh, light settings) to 40 s (48 k-points) on 4 vCPUs (AMD EPYC), summing to 4.2 min.", "PBEsol+U single point, 2 runs (14 atoms, spin-polarised): 32 s (192 k-points) and 33 s (180 k-points) on 16 vCPUs (AMD EPYC).", "PBEsol+U search for the lowest filling of the orbitals, 2 runs (14 atoms, 12 k-points, spin-polarised, light settings): 7 to 26 s each on 4 vCPUs (AMD EPYC).", "PBEsol+U relaxation (14 atoms, 72 k-points, spin-polarised, 6 steps): 30 s on 16 vCPUs (AMD EPYC).", "PBEsol+U single point with band energies, 3 runs (14 atoms, 180 k-points, spin-polarised): from 34 s (bands at 15 k-points) to 54 s (bands at 260 k-points) on 16 vCPUs (AMD EPYC), summing to 2.0 min.", "PBEsol+U DFPT permittivity and Born charges with their ground state (14 atoms, 180 k-points, further k-points of its own for the field's response, spin-polarised): 5.0 min on 16 vCPUs (AMD EPYC).", "phono3py and FourPhonon, phonon Boltzmann transport with three-phonon scattering and randomly sampled four-phonon processes, after a fit of force constants to given forces (7 atoms, 1,530 three-phonon q-points): 5.8 min on 16 vCPUs (AMD EPYC).", "Together these used 39 vCPU-hours."]}}